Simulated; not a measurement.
{"reaction": "GaH3(NMe3) → GaH3 + NMe3", "what": "Loss of NMe3 from trihydrido(trimethylamine)gallium as a neutral molecule, in the gas", "ligands": {"NMe3": "trimethylamine"}, "about": "Each species is calculated as one uncharged molecule in vacuum, in its lowest form found, whatever its form in a real solid, liquid or vapour. Molecules are chosen to fill series, and some have never been made.", "series": ["Loss of NMe3 from MH3(NMe3) as a neutral molecule, in the gas", "Loss of L from GaH3L as a neutral molecule, in the gas", "Loss of NMe3 from Ga(NMe3)Z3 as a neutral molecule, in the gas"], "method": {"program": "The DFT code, in Gaussian basis sets, with all electrons and scalar relativity (X2C).", "structures": "Shapes, conformers and spins were searched with the learned potential OrbMol-v2. The lowest few of each spin were then relaxed in PBE0-D3(BJ), which also gave the harmonic vibrations. That used x2c-TZVPPall on C and H, and the energies' basis on other atoms.", "energies": "Single points on those structures, each with a search for lower electronic states, in x2c-TZVPPall (quadruple zeta from K on) with added diffuse functions, and with no counterpoise correction. Open shells are unrestricted, and so is a singlet where that lowers it. Each species has the spin that is lowest in ωB97M-V, which is the main method. ωB97M(2) is a double hybrid.", "CCSD(T)": "On restricted Hartree–Fock orbitals, in x2c-TZVPPall, plus MP2's change on going to x2c-QZVPPall with added diffuse functions. Hf to Hg instead have cc-pwCVTZ-PP and cc-pwCVQZ-PP, with core potentials. The valence is correlated, with any shells just under it, and the rest is frozen. It isn't extrapolated to a complete basis.", "thermal_terms": "An ideal gas at 1 bar, of rigid rotors with PBE0-D3(BJ)'s unscaled harmonic vibrations. The entropy of modes under about 100 cm⁻¹ is damped by Grimme's formula. Only one conformer counts, so entropies and free energies of floppy molecules are rough. All the methods share these terms, and the spin–orbit shift.", "charges_and_bond_orders": "Intrinsic charges and spin populations come from the DFT code's own form of intrinsic atomic orbitals, and bond orders are Wiberg–Mayer indices in similar orbitals.", "spin_orbit_coupling": "Only degenerate radicals' first-order lowering is counted, from their PBE0 orbitals, or for a free atom from the DFT code's built-in PBE atom."}, "check_against_measurements": "On 25 measured binding enthalpies of neutral ligands (mostly CO on transition metals, and amines and ethers on group 13), ωB97M-V is off by a mean of 13 kJ/mol (12%), and misses the marks that were set beforehand. Its changes between like molecules are 52% off, and 23 of the 27 clear ones have the right sign. The other methods' mean errors are PBE0-D3(BJ) 14% (a miss), r²SCAN-D4 17% (a miss), ωB97M(2) 27% (a miss), CCSD(T) 9.9% on 18. CCSD(T)'s leaves out 2 cases with a free Cu atom or opposed spins, withheld by a rule made after this check showed that such values can be far off.", "check_of_the_search": "Of 139 random reactions that were searched again, with 2.5 times the effort and other random starts, 0 of 263 species and 2 of 32 saddles came out over 4 kJ/mol lower. The largest fall in a barrier was 41 kJ/mol (13%). The reaction enthalpies moved by a mean of 0.1 kJ/mol (0.04%). That leaves out 1 whose repeat hadn't ended.", "products_less_reactants": {"enthalpy_at_298_K_kJ_per_mol": {"ωB97M-V": 104.6, "PBE0-D3(BJ)": 103.6, "r²SCAN-D4": 109.5, "ωB97M(2)": 110.3, "CCSD(T)": 112.8}, "agreement": "The 5 values agree on its sign. They span 9 kJ/mol, or 9% of ωB97M-V's.", "its_parts_kJ_per_mol": {"ωB97M-V electronic energy": 114.5, "spin–orbit shift": 0.0, "PBE0-D3(BJ) zero-point energy": -12.7, "heating to 298 K": 2.8}, "PBE0-D3(BJ)_entropy_at_298_K_J_per_mol_K": 149, "ωB97M-V_Gibbs_energy_at_1_bar_kJ_per_mol": {"298 K": 60, "500 K": 30, "700 K": 1}, "D3(BJ)_dispersion's_part_of_PBE0's_value_kJ_per_mol": 12.8}, "the_broken_bond_in_PBE0-D3(BJ)": {"ligand": "NMe3", "distances_Å": {"Ga–N": 2.137}, "bond_order": 0.43, "relaxed_force_constant_N_per_m": 95, "ligand's_intrinsic_charge_e": 0.28, "ligand's_Bader_charge_e": 0.11, "electronic_energy_to_part_the_unrelaxed_fragments_kJ_per_mol": 132, "their_relaxation_afterwards_kJ_per_mol": {"the rest": -15, "the ligand": -3}}, "ceilings_on_the_rate": {"method": "A rough ceiling, as no path was searched: the equilibrium constant, times the rate at which the two products would rejoin if every collision of hard spheres 5 Å across did so, and at most kT/h. A barrier to rejoining, a change of spin or the need to line up makes the real rate lower, perhaps by powers of ten. It's the forward rate alone, in the high-pressure limit, so a small molecule at a reactor's pressure can be far slower, and a surface far faster. The rates aren't checked against measurements, and an error of 10 kJ/mol changes one 8-fold at 300 °C. The methods share their entropies, whose error can be tenfold too, and isn't in the spread.", "200 °C": {"log10_of_the_rate_per_s": {"ωB97M-V": 6.1, "PBE0-D3(BJ)": 6.2, "r²SCAN-D4": 5.5, "ωB97M(2)": 5.4, "CCSD(T)": 5.2}, "spread_across_methods_in_powers_of_ten": 1.0, "in_ωB97M-V": {"set_by": "the products' parting", "ΔH_kJ_per_mol": 103, "log10_of_the_prefactor_of_exp(−ΔH/RT)_per_s": 17.4}}, "300 °C": {"log10_of_the_rate_per_s": {"ωB97M-V": 8.0, "PBE0-D3(BJ)": 8.1, "r²SCAN-D4": 7.6, "ωB97M(2)": 7.5, "CCSD(T)": 7.3}, "spread_across_methods_in_powers_of_ten": 0.8, "in_ωB97M-V": {"set_by": "the products' parting", "ΔH_kJ_per_mol": 101, "log10_of_the_prefactor_of_exp(−ΔH/RT)_per_s": 17.2}}, "400 °C": {"log10_of_the_rate_per_s": {"ωB97M-V": 9.3, "PBE0-D3(BJ)": 9.4, "r²SCAN-D4": 9.0, "ωB97M(2)": 8.9, "CCSD(T)": 8.7}, "spread_across_methods_in_powers_of_ten": 0.7, "in_ωB97M-V": {"set_by": "the products' parting", "ΔH_kJ_per_mol": 100, "log10_of_the_prefactor_of_exp(−ΔH/RT)_per_s": 17.1}}}, "species": [{"species": "GaH3(NMe3)", "name": "trihydrido(trimethylamine)gallium", "formula": "C3H12GaN", "spin": "singlet", "starts_relaxed": {"by the learned potential": 32, "by DFT, until clearly higher": 1}, "in_PBE0-D3(BJ)": {"bonds_to_the_centre": [{"ligand": "H", "count": 3, "distances_Å": {"Ga–H": 1.569}, "bond_order": 0.94, "relaxed_force_constant_N_per_m": 209, "ligand's_intrinsic_charge_e": -0.18}, {"ligand": "NMe3", "count": 1, "distances_Å": {"Ga–N": 2.137}, "bond_order": 0.43, "relaxed_force_constant_N_per_m": 95, "ligand's_intrinsic_charge_e": 0.28}], "angles_degrees": {"H–Ga–H": [118], "H–Ga–N": [99]}, "centre's_charge_e": {"intrinsic": 0.27, "Bader": 1.21}, "dipole_moment_D": 4.59, "highest_filled_level_eV": -7.45, "orbital_gap_eV": 7.03, "zero_point_energy_kJ_per_mol": 377.9, "entropy_at_298_K_J_per_mol_K": 356, "strongest_harmonic_infrared_bands_[cm⁻¹,km/mol]": [[472, 51], [752, 545], [1501, 46], [1904, 598], [3025, 134]], "atoms_Å": "Ga 0.000 0.000 0.000; H -0.173 0.954 -1.233; H 1.348 -0.794 0.123; H -1.293 -0.645 0.613; C -0.797 2.366 1.569; N 0.363 1.478 1.500; C 0.562 0.802 2.782; C 1.560 2.233 1.133; H -0.947 2.837 0.598; H -0.650 3.141 2.330; H -1.683 1.782 1.814; H 0.751 1.528 3.581; H -0.328 0.222 3.025; H 1.410 0.123 2.703; H 1.405 2.704 0.163; H 1.780 3.004 1.881; H 2.407 1.551 1.058"}}, {"species": "GaH3", "name": "gallium trihydride", "formula": "H3Ga", "spin": "singlet", "starts_relaxed": {"by the learned potential": 16, "by DFT, until clearly higher": 3}, "in_PBE0-D3(BJ)": {"bonds_to_the_centre": [{"ligand": "H", "count": 3, "distances_Å": {"Ga–H": 1.554}, "bond_order": 0.95, "relaxed_force_constant_N_per_m": 228, "ligand's_intrinsic_charge_e": -0.16}], "angles_degrees": {"H–Ga–H": [120]}, "centre's_charge_e": {"intrinsic": 0.47, "Bader": 1.18}, "dipole_moment_D": 0.0, "highest_filled_level_eV": -8.59, "orbital_gap_eV": 6.77, "zero_point_energy_kJ_per_mol": 49.2, "entropy_at_298_K_J_per_mol_K": 218, "strongest_harmonic_infrared_bands_[cm⁻¹,km/mol]": [[732, 157], [766, 275], [1989, 496]], "atoms_Å": "Ga 0.000 0.000 0.000; H 0.301 0.939 -1.200; H 1.107 -0.299 1.048; H -1.408 -0.639 0.152"}}, {"species": "NMe3", "name": "trimethylamine", "formula": "C3H9N", "smiles": "CN(C)C", "spin": "singlet"}], "run_times": ["search over shapes, conformers and spins, with the learned potential OrbMol-v2, 3 runs (4 to 17 atoms): 14 to 45 s each on 4 vCPUs (AMD EPYC, Intel Xeon).", "PBE0-D3(BJ) relaxations and vibrations, in the DFT code (17 atoms): 113 s on 8 vCPUs (AMD EPYC).", "single points in four functionals, with PBE0's charges and bond orders, in the DFT code (17 atoms): 53 s on 8 vCPUs (AMD EPYC).", "PBE0-D3(BJ) relaxations and vibrations, in the DFT code, 2 runs (4 to 13 atoms): 19 to 41 s each on 4 vCPUs (AMD EPYC).", "single points in four functionals, with PBE0's charges and bond orders, in the DFT code, 2 runs (4 to 13 atoms): 22 to 40 s each on 4 vCPUs (AMD EPYC).", "CCSD(T) in a triple-zeta basis, and MP2 in a quadruple-zeta one, in the DFT code (17 atoms): 87 s on 16 vCPUs (AMD EPYC).", "CCSD(T) in a triple-zeta basis, and MP2 in a quadruple-zeta one, in the DFT code (4 atoms): 6 s on 4 vCPUs (AMD EPYC).", "CCSD(T) in a triple-zeta basis, and MP2 in a quadruple-zeta one, in the DFT code (13 atoms): 22 s on 8 vCPUs (AMD EPYC).", "PBE0-D3(BJ) single points of the two unrelaxed fragments, in the DFT code (4 atoms): 9 s on 4 vCPUs (AMD EPYC)."]}